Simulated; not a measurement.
{"formula": "Cs3Mn2H9", "space_group": "P6_3/mmc", "property": "electric field gradients and quadrupole couplings", "method": {"name": "r²SCAN", "program": "dft", "known_error": "In our tests on 74 crystals, none a known magnet or with a U, 83 quadrupole couplings lay typically 10% from the measured ones, but small ones can be far off, and in four salts with nearly degenerate d orbitals Fe's Mössbauer splittings were mostly 1.6 to 3 times too large."}, "notes": ["The gradients are for atoms at rest. Vzz is the tensor's principal value of largest size. A coupling is the size of eQVzz/h, for the isotope's tabulated quadrupole moment Q (Stone, IAEA, INDC(NDS)-0833, 2021). A site's number counts its element's sites in the structure's order.", "The gradients are those of the magnetic state, whose order, uneven filling of the orbitals or slight distortion can give a site a gradient or an asymmetry that the structure's symmetry forbids. Where it makes a site's atoms differ, the largest is given. An NQR line leaves out the hyperfine field of that order, which would split it.", "Our tests had no ²H.", "The remaining notes are on the crystal's structure and ground state.", "r²SCAN can choose the wrong magnetic order, or give one to a crystal that really has none."], "caution": "The crystal's structure or ground state is in some doubt; see the notes after the results.", "values": {"sites": {"Cs1": {"Vzz_1e21_V_per_m2": -3.46, "asymmetry": 0.0, "isotope": "133Cs", "quadrupole_coupling_size_MHz": 0.287, "highest_NQR_line_MHz": 0.062}, "Cs2": {"Vzz_1e21_V_per_m2": 4.02, "asymmetry": 0.01, "isotope": "133Cs", "quadrupole_coupling_size_MHz": 0.333, "highest_NQR_line_MHz": 0.071}, "Mn": {"Vzz_1e21_V_per_m2": -0.52, "asymmetry": 0.02, "Vzz_axis": "along c", "isotope": "55Mn", "quadrupole_coupling_size_MHz": 4.13, "highest_NQR_line_MHz": 1.24}, "H1": {"Vzz_1e21_V_per_m2": -0.46, "asymmetry": 0.19, "isotope": "2H", "quadrupole_coupling_size_MHz": 0.032, "highest_NQR_line_MHz": 0.026}, "H2": {"Vzz_1e21_V_per_m2": 0.66, "asymmetry": 0.04, "isotope": "2H", "quadrupole_coupling_size_MHz": 0.045, "highest_NQR_line_MHz": 0.034}}}, "structure": {"cell": {"a": 6.418, "c": 15.388}, "sites": [["Cs", "2b", 0, 0, 0.25], ["Cs", "4f", "1/3", "2/3", 0.0766], ["Mn", "4f", "1/3", "2/3", 0.6629], ["H", "6h", 0.5596, 0.1192, 0.25], ["H", "12k", 0.1993, 0.3986, 0.6094]], "relaxed_in": "r²SCAN", "starting_structure": "a guess, made by putting other elements into another crystal's structure, and relaxing or resizing it with learned potentials"}, "ground_state": {"method": "r²SCAN", "program": "dft", "energy_above_hull_meV_per_atom": 0, "magnetic_order": "antiferromagnetic"}, "notes_on_the_results": {"notes": ["Among the atoms of Mn, Vzz lies along 2 different directions.", "By Löwdin's projections, Mn's d orbitals hold 5.35 electrons, and dxy + dx²−y² − (dxz + dyz)/2 − dz² is −0.04, with z along the axis of Vzz. These counts move charge from anions to cations, so they compare only between sites with like neighbours, and to about 0.03 electron. A positive imbalance makes Vzz more positive, but uneven p orbitals, which aren't counted, often outweigh it.", "The remaining notes are on the crystal's structure and ground state.", "Without a U, the gap in r²SCAN of a compound with moments on an open d shell can be several times too narrow."]}, "run_times": {"this_property": ["r²SCAN single point with electric field gradients (56 atoms, 36 k-points, spin-polarised): 24 s on 16 vCPUs (AMD EPYC).", "r²SCAN single point (56 atoms, 36 k-points, spin-polarised): 42 s on 16 vCPUs (AMD EPYC).", "Together these used 18 vCPU-minutes."]}}